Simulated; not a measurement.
{"formula": "Pt2NiIn", "space_group": "I4/mmm", "property": "Bader charges", "method": {"name": "r²SCAN, with Bader's analysis of the density", "program": "our DFT code", "known_error": "In our tests on over 100 crystals, our DFT code's and VASP's mean charges of an element differed by 0.01 e in the median, and by about 0.3 e at most, in perchlorates, where our DFT code's match a calculation with all the electrons."}, "notes": ["A Bader charge is not an oxidation state: in a salt it's usually smaller, and in an alloy it also counts how the atoms share the space.", "Our own script averages the atoms' charges, and gives any maximum of the density on a bond between two like atoms of a non-metal or metalloid to those atoms.", "Electrons between the atoms, as in an electride, count as an atom's unless the density has a maximum there.", "The values leave out spin–orbit coupling.", "The remaining notes are on the crystal's structure and ground state.", "r²SCAN can give a metal moments that are too large, or that the real one lacks, and can choose the wrong order."], "caution": "The crystal's structure or ground state is in some doubt; see the notes after the results.", "structure": {"cell": {"a": 4.018, "c": 7.56}, "sites": [["Pt", "4d", 0, 0.5, 0.25], ["Ni", "2a", 0, 0, 0], ["In", "2b", 0, 0, 0.5]], "relaxed_in": "r²SCAN", "starting_structure": "a calculated one from the Alexandria database"}, "values": {"mean_charges_e": {"Pt": -0.65, "Ni": 0.32, "In": 0.98}, "mean_basin_volumes_Å3": {"Pt": 18.3, "Ni": 11.2, "In": 13.2}}, "ground_state": {"method": "r²SCAN", "program": "our DFT code", "energy_above_hull_meV_per_atom": 45, "magnetic_order": "ferromagnetic", "kind_of_order_is_decided_in_this_method": false}, "notes_on_the_results": {"notes": ["The remaining notes are on the crystal's structure and ground state.", "The magnetic order is undecided, since the lowest states are too close to rank with confidence.", "A distortion to a lower symmetry strains the crystal by up to 0.2% and shifts atoms by up to 0.02 Å, which is averaged out in the structure that is given."]}, "run_times": {"this_property": ["Our DFT code, r²SCAN single point with Bader charges (8 atoms, 720 k-points, spin-polarised): 63 s on 16 vCPUs (Intel Xeon)."]}}